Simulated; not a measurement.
{"film": "amorphous InGaZnO₄ (cooled at 270 K/ps)", "defect": "an oxygen vacancy", "method": "Plane-wave PAW DFT in VASP 6.6.1, with the potentials In_d, Ga_d_GW, Zn, O and H, at 450 eV, in a periodic amorphous cell of about 72 metal atoms, made self-consistent at the one k-point (¼, ¼, ¼). Each run begins with a rough one in PBEsol, which in a charged cell gives a BRMIX warning, as it starts from neutral atoms. Every run is a single point at a structure that r²SCAN relaxed in our DFT code, in a cell that a learned potential had quenched. A defect's structure is a minimum from a search about one site. It needn't be the lowest there, nor its charge the stable one. The cell has one defect for about 100 O, and a uniform background cancels any charge. Its O are matched to the perfect film's by the least movement, which also names any vacant site, and a distance from the defect is from the nearest of that site and its H. r²SCAN and LAK are meta-GGAs, and HSE06 is a screened hybrid. A hyperfine coupling, as ESR or ENDOR sees it, is between the cell's one unpaired electron and a nucleus, with the atoms at rest, scalar relativity and no spin–orbit coupling. It has an isotropic (Fermi contact) part and a dipolar one, and its principal values include both. The core's polarisation is included for O, and left out for the metals. The nuclear g-factors are 5.586 for ¹H, −0.758 for ¹⁷O, 1.231 for ¹¹⁵In, 1.344 for ⁶⁹Ga and 0.350 for ⁶⁷Zn, from PySCF's table. An atom's spin is that within its own sphere, so the atoms' spins add up to less than one, and H's small sphere holds only about 37% of a neutral H atom's. The spread is the share of the atoms over which the spin lies, by the participation ratio of their spins' sizes. The pattern's standard deviation is that in field of all the ESR lines together, resolved splittings included, from the couplings of all the cell's In, Ga and H, taken as those isotopes, over all directions, at a g of 2 and in a much greater field. It isn't one line's width, and where one nucleus gives most of it, ESR may see separate lines. In, Ga and Zn count as bonded to O within 2.65, 2.35 and 2.5 Å, and to H within 2.45, 2.2 and 2.25, and H to O within 1.3.", "film's_making": "The film is modelled by 8 cubic, periodic and stoichiometric cells of 168 atoms, with no surface and no hydrogen of their own. A learned potential cooled each from a melt, at 270 K/ps from 1,900 to 700 K, at no pressure. r²SCAN relaxed the cells to zero pressure, though a cube keeps a shear stress of about 1 GPa, and aged them: it put a vacancy (neutral, and +2) or a proton at each O, or a hydride beside each metal atom, relaxed, undid that and relaxed again, and kept any form that was over 0.04 eV lower with no O–O or metal–metal bond. A wider search can still find lower ones. A sputtered or ALD film isn't made so, and its structure may differ.", "known_errors": "Such a form is almost never the stable one, and many sites have none. Of about 2,100, 99% lay over the mean of the two neighbouring charges in HSE06, and a neutral H atom by 1.7 to 3.2 eV. In eight small radicals in r²SCAN, each element's largest principal values were on average within 3% of those of PySCF with all electrons. In another, whose spin lies in a p orbital of O, r²SCAN's isotropic part there was 50% too large, and HSE06's 4%. At a Zn with spin in its d shell, the core's term that is left out can exceed the isotropic coupling. In six defects' cells in r²SCAN, four k-points moved the largest isotropic coupling by at most 3%, though in three the gap closed, so a larger cell, which wasn't tried, might not hold the electron so. LAK's and HSE06's values are at r²SCAN's structure, and would differ at their own. No second code has repeated a film.", "lab_check": "Against the largest principal values at ten nuclei, of interstitial Zn in ZnSe, H in CaF₂, muonium in MgO and the radicals ZnH, GaO and InO, HSE06's median miss was 5%, with eight within 30%, which passes our bars of 15% and three quarters. r²SCAN's was 5%, and LAK's 6%. But the only Ga and In among them, in GaO and InO, were 46 and 68% too small in HSE06, 30 and 44% in r²SCAN, and 10 and 12% in LAK. We found no measured coupling of a vacancy, or in a film.", "series": "Hyperfine couplings: oxygen vacancies in amorphous InGaZnO₄ (cooled at 270 K/ps)", "cell": {"name": "cell 2, site 153", "atoms_with_no_defect": "In24 Ga24 Zn24 O96", "side_Å": 13.05, "film's_density_g/cm³": 5.75}, "charge": "+1", "metals_about_the_vacant_site_in_the_perfect_film": "InGaZn2", "about_this_form": ["This form is a minimum in r²SCAN, but not in HSE06. Relaxing it in HSE06 in our DFT code led to another structure, with a move of 0.7 Å and a formation energy about 0.1 eV lower. All values here, HSE06's included, are at r²SCAN's structure.", "A wider search in r²SCAN has since found a lower form at this site and charge."], "electrons": "one more than O²⁻, OH⁻, H⁻ and H₂ need", "spin's_spread": {"r²SCAN": 0.043, "LAK": 0.044, "HSE06": 0.037}, "atom_with_the_most_spin_in_its_sphere": {"r²SCAN": "Ga 37", "LAK": "Ga 37", "HSE06": "Ga 37"}, "nuclei,_which_are_any_H_and_the_atoms_with_the_most_spin_or_contact_density": [{"nucleus": "⁶⁹Ga of atom 37", "neighbours": "O at 1.83, 1.83 and 1.88 Å; nearest metal Zn at 2.83 Å", "from_the_defect_Å": 1.61, "in_the_perfect_film": "O at 1.80, 1.82, 1.85 and 1.88 Å; nearest metal In at 2.97 Å", "moved_from_there_Å": 0.39, "spin_in_s,_p_and_d": {"r²SCAN": "0.088 0.104 0.005", "LAK": "0.090 0.103 0.004", "HSE06": "0.093 0.108 0.007"}, "isotropic_coupling_MHz": {"r²SCAN": 1669, "LAK": 1733, "HSE06": 1739}, "principal_values_MHz": {"r²SCAN": [1601, 1603, 1802], "LAK": [1661, 1663, 1875], "HSE06": [1668, 1670, 1879]}}, {"nucleus": "⁶⁷Zn of atom 65", "neighbours": "O at 1.92, 1.97 and 1.98 Å; nearest metal Zn at 2.82 Å", "from_the_defect_Å": 2.09, "in_the_perfect_film": "O at 1.97, 1.98, 1.99 and 2.02 Å; nearest metal Zn at 2.80 Å", "moved_from_there_Å": 0.4, "spin_in_s,_p_and_d": {"r²SCAN": "0.023 0.034 0.010", "LAK": "0.021 0.034 0.011", "HSE06": "0.025 0.036 0.008"}, "isotropic_coupling_MHz": {"r²SCAN": 101, "LAK": 91, "HSE06": 106}, "principal_values_MHz": {"r²SCAN": [92, 95, 115], "LAK": [82, 84, 106], "HSE06": [98, 99, 120]}}, {"nucleus": "¹⁷O of atom 116", "neighbours_(and_how_many_O_each_metal_has)": "Ga at 1.88 Å (3 O), Zn at 2.05 Å (5 O), Zn at 2.10 Å (4 O), In at 2.17 Å (6 O)", "from_the_defect_Å": 2.9, "in_the_perfect_film": "Ga at 1.80 Å (4 O), Zn at 1.93 Å (5 O), In at 2.10 Å (6 O)", "moved_from_there_Å": 0.18, "spin_in_s,_p_and_d": {"r²SCAN": "0.004 0.062 0.000", "LAK": "0.004 0.064 0.000", "HSE06": "0.004 0.061 0.000"}, "isotropic_coupling_MHz": {"r²SCAN": -35.5, "LAK": -38.3, "HSE06": -35.4}, "principal_values_MHz": {"r²SCAN": [-23.1, -23.3, -60.2], "LAK": [-26.3, -26.5, -62.1], "HSE06": [-22.9, -23.3, -60.1]}}, {"nucleus": "¹⁷O of atom 161", "neighbours_(and_how_many_O_each_metal_has)": "Zn at 1.92 Å (3 O), Zn at 1.93 Å (4 O), Zn at 1.94 Å (5 O), Zn at 2.19 Å (5 O)", "from_the_defect_Å": 3.39, "in_the_perfect_film": "Zn at 1.92 Å (4 O), Zn at 1.95 Å (5 O), Zn at 1.97 Å (4 O), Zn at 2.21 Å (5 O)", "moved_from_there_Å": 0.16, "spin_in_s,_p_and_d": {"r²SCAN": "0.003 0.051 0.000", "LAK": "0.003 0.054 0.000", "HSE06": "0.003 0.045 0.000"}, "isotropic_coupling_MHz": {"r²SCAN": -26.8, "LAK": -29.7, "HSE06": -25.5}, "principal_values_MHz": {"r²SCAN": [-16.9, -17.0, -46.7], "LAK": [-19.8, -20.0, -49.3], "HSE06": [-16.4, -16.6, -43.4]}}, {"nucleus": "⁶⁹Ga of atom 33", "neighbours": "O at 1.84, 1.85, 1.85 and 1.90 Å; nearest metal Ga at 3.05 Å", "from_the_defect_Å": 4.12, "in_the_perfect_film": "O at 1.83, 1.84, 1.84 and 1.84 Å; nearest metal In at 3.03 Å", "moved_from_there_Å": 0.31, "spin_in_s,_p_and_d": {"r²SCAN": "0.003 0.006 0.002", "LAK": "0.003 0.006 0.002", "HSE06": "0.003 0.006 0.001"}, "isotropic_coupling_MHz": {"r²SCAN": 61.4, "LAK": 56.6, "HSE06": 58.3}, "principal_values_MHz": {"r²SCAN": [56.9, 57.4, 70.0], "LAK": [51.8, 52.2, 65.7], "HSE06": [53.9, 54.2, 67.0]}}, {"nucleus": "⁶⁷Zn of atom 52", "neighbours": "O at 1.97, 1.98, 2.07 and 2.10 Å; nearest metal Ga at 2.83 Å", "from_the_defect_Å": 4.38, "in_the_perfect_film": "O at 1.95, 1.98, 2.03 and 2.08 Å; nearest metal Zn at 2.73 Å", "moved_from_there_Å": 0.98, "spin_in_s,_p_and_d": {"r²SCAN": "0.002 0.000 0.002", "LAK": "0.002 0.000 0.002", "HSE06": "0.002 0.000 0.001"}, "isotropic_coupling_MHz": {"r²SCAN": 10.6, "LAK": 9.1, "HSE06": 9.1}, "principal_values_MHz": {"r²SCAN": [10.2, 10.6, 10.8], "LAK": [8.8, 9.2, 9.4], "HSE06": [8.8, 9.1, 9.3]}}], "ESR_pattern's_standard_deviation_mT": {"whole": {"r²SCAN": 66.9, "LAK": 69.4, "HSE06": 69.7}, "without_the_nucleus_that_adds_most": {"r²SCAN": 4.3, "LAK": 3.9, "HSE06": 3.8}}, "run_times": ["r²SCAN single point with spin, and hyperfine couplings, in VASP (167 atoms): 1,846 s on 16 vCPUs (Intel Xeon).", "LAK single point with spin, and hyperfine couplings, in VASP (167 atoms): 1,438 s on 16 vCPUs (Intel Xeon).", "HSE06 single point with spin, and hyperfine couplings, in VASP (167 atoms): 17,667 s on 32 vCPUs (Intel Xeon)."]}